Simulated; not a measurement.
{"formula": "Li2C2O4", "space_group": "P2_1/c", "property": "Seebeck coefficient against doping and temperature", "of": {"carriers": "holes"}, "method": {"name": "Boltzmann equation at a constant relaxation time, on HSE06's bands with spin–orbit coupling, as our own script fitted them to its levels and r²SCAN's", "program": "The DFT code and BoltzTraP2 26.3.1", "known_error": "In our only tests with gaps over 1 eV in r²SCAN, on three oxides and TiCoSb, whose gaps reach 2.2 eV, it fell short of all 14 measured coefficients, typically by a third. Our checks add no k-points between the lines that a note describes, so a value can occasionally be off by several times what they show, above all where many bands cross near an edge, as in a supercell."}, "notes": ["Each mass is that of one parabolic band with as many holes and the same conductivity or Seebeck coefficient.", "While one sign of carrier conducts, the coefficient depends on how the relaxation time changes with energy, and not on its length. The second set of values has scattering in proportion to the density of states, which in doped crystals missed measurements by more, nearly always falling short, and sometimes had the wrong sign.", "Doping only moves the Fermi level in the static crystal's bands, which is crude at 10²¹ per cm³. Phonon drag and polarons are left out, and whether the crystal can be so doped or so heated isn't calculated.", "The remaining notes are on the crystal's structure and ground state.", "The gap in r²SCAN is typically 20 to 30% too narrow, by our tests."], "caution": "Some of these results are doubtful; see the notes after them.", "structure": {"cell": {"a": 3.327, "b": 5.145, "c": 9.304, "beta": 104.84}, "sites": [["Li", "4e", 0.1396, 0.0226, 0.2097], ["C", "4e", 0.4037, 0.1343, 0.5096], ["O", "4e", 0.1514, 0.2252, 0.3976], ["O", "4e", 0.5126, 0.2354, 0.6368]], "relaxed_in": "r²SCAN", "starting_structure": "a calculated one from the Materials Project"}, "values": {"net_doping_per_cm3": [1e+18, 1e+19, 1e+20, 1e+21], "seebeck_coefficient_microvolt_per_K": {"300 K": [801, 603, 404, 206], "600 K": [848, 650, 452, 252], "900 K": [872, 673, 475, 275]}, "seebeck_coefficient_with_scattering_by_density_of_states_microvolt_per_K": {"300 K": [792, 593, 395, 196], "600 K": [843, 644, 446, 247], "900 K": [868, 669, 471, 272]}, "seebeck_coefficient_by_axis_microvolt_per_K": {"best conducting": {"300 K": [798, 600, 401, 202], "600 K": [844, 646, 447, 247], "900 K": [866, 668, 469, 270]}, "second": {"300 K": [810, 611, 413, 213], "600 K": [850, 652, 453, 253], "900 K": [872, 674, 475, 276]}, "third": {"300 K": [null, null, null, null], "600 K": [938, 740, 542, 343], "900 K": [947, 748, 550, 349]}}, "conductivity_over_relaxation_time_1e18_per_ohm_m_s": {"300 K": [0.0074, 0.074, 0.74, 7.1], "600 K": [0.0059, 0.059, 0.58, 5.7], "900 K": [0.0047, 0.047, 0.47, 4.6]}, "conductivity_over_relaxation_time_by_axis_1e18_per_ohm_m_s": {"best conducting": {"300 K": [0.018, 0.18, 1.8, 18], "600 K": [0.014, 0.14, 1.4, 13], "900 K": [0.011, 0.11, 1.1, 11]}, "second": {"300 K": [0.0035, 0.035, 0.35, 3.5], "600 K": [0.0029, 0.029, 0.29, 2.8], "900 K": [0.0023, 0.023, 0.23, 2.3]}, "third": {"300 K": [null, null, null, null], "600 K": [0.00065, 0.0065, 0.065, 0.68], "900 K": [0.00077, 0.0077, 0.077, 0.79]}}, "fermi_level_below_the_valence_band_top_eV": {"300 K": [-0.19, -0.13, -0.07, 0.0], "600 K": [-0.42, -0.3, -0.18, -0.06], "900 K": [-0.67, -0.49, -0.31, -0.13]}, "conductivity_mass_in_electron_masses": {"300 K": [3.8, 3.8, 3.8, 3.9], "600 K": [4.8, 4.8, 4.8, 5.0], "900 K": [6.0, 6.0, 6.0, 6.2]}, "seebeck_mass_in_electron_masses": {"300 K": [11, 11, 11, 10], "600 K": [7.8, 7.8, 7.8, 7.5], "900 K": [6.2, 6.2, 6.2, 6.0]}, "highest_power_factor_over_relaxation_time_1e10_W_per_m_K2_s": {"300 K": 30, "600 K": 36, "900 K": 35}, "doping_at_that_power_factor_per_cm3": {"300 K": 1e+21, "600 K": 1e+21, "900 K": 1e+21}, "seebeck_coefficient_at_that_power_factor_microvolt_per_K": {"300 K": 206, "600 K": 252, "900 K": 275}, "gap_of_these_bands_eV": 5.34}, "ground_state": {"method": "r²SCAN", "program": "dft", "energy_above_hull_meV_per_atom": 59, "magnetic_order": "none"}, "notes_on_the_results": {"notes": ["The bands are r²SCAN's, corrected by a fit to HSE06's own levels at 59 k-points. Near the edges the fit misses a point that is left out of it by about 4 meV, on average.", "The bands have a gap of 5.34 eV, against a gap of 4.01 eV in r²SCAN with spin–orbit coupling.", "Within 0.3 eV of their top, the valence bands have maxima at the zone-boundary point k = (0, 0.5, 0.5) (one valley, shared by 2 bands), at the zone-boundary point k = (0.5, 0, 0) (one valley, 0.04 eV lower), at Γ (one valley, 0.08 eV lower) and at a point near k = (0.34, 0, −0.41) (2 valleys, 0.29 eV lower). Here k is in the reciprocal axes of the conventional cell. Valleys with a barrier of under 15 meV between them count as one. Where two bands cross, the interpolation can make the crossing look like a valley.", "The sums count the calculated bands' states within 1.2 eV of the band edges, with BoltzTraP2's limit on the Fermi function's argument (fd._FD_XMAX) set to 60. For the second set, our script finds the mean squared velocity at each energy in bins of 0.005 meV, on up to eight randomly shifted k-meshes.", "BoltzTraP2 interpolated the bands from 1,762 k-points that symmetry leaves distinct, and misses further points near the edges by about 1 meV. The crystal's lattice planes lie up to 9.0 Å apart, so each k-point near a band edge was put on a line of 16 across the zone, at right angles to those planes. As a check, the sums were repeated with lines of half as many, and with a Fourier series that is smoother from one line to the next, each time with other random shifts. That changes the given tables of Seebeck coefficients and conductivities by 4% or less, with a coefficient's size taken as at least 86 μV/K and at most 500. Any that it changes by over 5%, or doesn't give, is null, as is an axis's coefficient wherever its conductivity is. So is any mass or power factor that rests on one, or itself changes by over 10%, or whose best doping isn't settled.", "The values without an axis are for grains of all orientations side by side. In so low a symmetry the axes are the conductivity's principal ones, which are found anew at each doping and temperature. It can conduct under 5% as well along the third as it does at best, so the coefficient there is of little use.", "The highest power factor is sought among the dopings of 10¹⁷ to 10²¹ per cm³ that give the coefficient the carriers' own sign, and leave the Fermi level within 0.5 eV of the gap. At 300, 600 and 900 K it is still rising at one of those limits."]}, "run_times": {"this_property": ["r²SCAN+SOC single point with band energies, 7 runs (16 atoms, 60 k-points): from 6 s (bands at 12 k-points) to 26 s (bands at 148 k-points) on 16 vCPUs, summing to 91 s.", "Gaussian-process model of a hybrid's correction to the bands, 3 runs: 2 to 4 s each on 4 vCPUs (AMD EPYC), summing to 9 s.", "HSE06+SOC single point with band energies, 2 runs (16 atoms, 30 k-points, light settings): 35 s (bands at 20 k-points) and 46 s (bands at 27 k-points) on 16 vCPUs (AMD EPYC).", "r²SCAN+SOC single point with band energies, 8 runs (16 atoms, 60 k-points): from 18 s to 63 s (both of those: bands at 165 k-points) on 16 vCPUs (Intel Xeon), summing to 4.8 min.", "BoltzTraP2, band interpolation and Boltzmann transport, 3 runs (16 atoms, 10 bands): from 28 s (890 irreducible k-points) to 49 s (1,762 irreducible k-points) on 4 vCPUs (AMD EPYC), summing to 1.9 min.", "BoltzTraP2, band interpolation and search for valleys (16 atoms, 10 bands, 449 irreducible k-points): 5 s on 4 vCPUs (AMD EPYC).", "Together these used 2.2 vCPU-hours."]}}